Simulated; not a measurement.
{"formula": "BaAs2O6", "space_group": "C2/c", "property": "point defect", "of": {"defect": "W on As's site", "site": ["As", "4e", 0, 0.6878, 0.25]}, "method": {"name": "r²SCAN supercell at one k-point, searched from several starting structures in PBEsol, relaxed in VASP, given its energies by single points in our DFT code, corrected for its size, and set against HSE06's band edges", "program": "VASP 6.6.1 for the supercells' structures, with our DFT code for their energies, our DFT code for the band edges and the permittivity, and pydefect 0.10.1 for the correction", "known_error": "Twenty donors' levels were 0.15 eV from measured ones on average, but the seven deeper than 0.1 eV were 0.4 off and the worst 1.4; formation energies were 0.5 eV off for Schottky and Frenkel pairs, nearly all in halides, and a like calculation of neutral oxygen vacancies was 0.8 eV off. All those tests but the oxygen vacancies' had VASP's energies for the supercells, and not our DFT code's. The cells weren't relaxed again in our DFT code, which would usually change the energies only slightly."}, "notes": ["Charges from +1 to −1 were calculated, in a supercell of 72 atoms whose images lie 9.8 Å apart. There, at one mean-value k-point, away from Γ, VASP relaxed twelve defect structures with PBEsol, and then, with r²SCAN, the best at each charge that the defect held. A relaxation stops, often at its first step in the second functional, once it is predicted to gain under 4 meV more in the first or 8 meV in the second, and that gain is counted. One that runs out of steps may have up to 50 meV left. The size correction (after Kumagai and Oba) uses a static permittivity of 9.1 to 10.0 by axis. Of two sites it is on the one that is lowest at a charge of +1, by 0.60 eV in PBEsol. Its other charges were started only there, and on another site its levels may differ.", "Where W has a partly filled d or f shell, its levels are less sure, since r²SCAN misplaces such a shell.", "Each charge's spin was chosen at a k-point that splits degenerate levels, and in PBEsol unless another came close there, so a higher one may be the true one. Only the nearest neighbours are listed, so longer bonds may be left out. HSE06 often makes so wide a gap too narrow, by a few tenths of an eV or, in the widest, by over 2 eV, so levels may lie further from one edge or both than is given, and one just inside the true gap may be missed. The edges' error also passes into the formation energies of charged states, and of those with a shallow or localised carrier.", "Spin–orbit coupling is left out, though it is strong in the 5d shell of W, so any level or spin that involves that shell is less sure.", "The remaining notes are on the crystal's structure and ground state.", "A real form can lie above another if it is made at high pressure or temperature. DFT can also misrank two forms, as r²SCAN puts rutile above anatase, and hcp Co above bcc.", "The gap in r²SCAN is typically 20 to 30% too narrow, by our tests."], "structure": {"cell": {"a": 7.358, "b": 17.848, "c": 4.991, "beta": 128.47}, "sites": [["Ba", "4e", 0, 0.1442, 0.25], ["As", "4e", 0, 0.5344, 0.25], ["As", "4e", 0, 0.6878, 0.25], ["O", "8f", 0.1443, 0.2678, 0.6459], ["O", "8f", 0.1776, 0.4695, 0.6059], ["O", "8f", 0.1834, 0.3844, 0.0374]], "relaxed_in": "r²SCAN", "starting_structure": "a calculated one from the Materials Project"}, "values": {"host_band_gap_eV": 5.0, "stable_charges": [1, -1], "transition_levels": [{"charges": "+1/-1", "above_valence_band_eV": 3.28, "below_conduction_band_eV": 1.72}], "formation_energy_with_fermi_level_at_valence_band_top_eV": {"+1": -1.66, "0": 2.2, "-1": 4.89}, "formation_energy_with_fermi_level_in_mid_gap_eV": 0.84, "growth_for_these_energies": {"favours_the_defect": "most", "chemical_potentials_from_elements_at_0_K_eV": {"W": -5.02, "As": -1.05}, "in_equilibrium_with": ["solid As₂O₃ from the Materials Project", "solid WO₃ from the Materials Project", "solid BaWO₄ from the Materials Project"]}}, "ground_state": {"method": "r²SCAN", "program": "our DFT code", "energy_above_hull_meV_per_atom": 10, "magnetic_order": "none"}, "notes_on_the_results": {"notes": ["Aligned by the mean electrostatic potential, HSE06's valence-band top lies 0.79 eV below r²SCAN's, and its conduction-band bottom 0.42 eV above r²SCAN's, whose gap is 3.80 eV with the supercell's settings. Unless it is said below, a deep level stays put while those edges move, so its depth changes by that edge's shift.", "The formation energies and levels are from single points in our DFT code with r²SCAN, at the same k-point, on the structures that VASP relaxed: the perfect cell's and the defect's at charges of +1, 0 and −1. The elements' energies are our DFT code's too, as the chemical potentials are. The structures, the spins and the orbitals that decide which states count are VASP's. So are r²SCAN's own gap and band edges above.", "The level (+1/−1) takes more than one electron at once (negative U), and there the charge 0 lies 0.59 eV higher.", "At a charge of +1, it has 4 O at 1.77 to 1.92 Å, where As had 4 O at 1.65 to 1.77 Å. At a charge of −1, it has 5 O at 1.76 to 2.00 Å, where As had 4 O at 1.65 to 1.77 Å, and lies 0.3 Å off the site, and one O atom has moved 0.9 Å towards the defect's site.", "O₂ is taken as no richer than at 1000 K and 1 bar, and all else is at 0 K. With the Fermi level less than 1.66 eV above the valence-band top, or less than 0.11 eV below the conduction-band bottom, its energy is below zero, so it would form until it had pushed the Fermi level back.", "The remaining notes are on the crystal's structure and ground state.", "The crystal lies 10 meV per atom above another structure of this formula, one built by analogy with a form of SrAs₂O₆, in space group P6_3/mcm."]}, "run_times": {"this_property": ["Our DFT code, r²SCAN single point, 5 runs: from 9 s (18 atoms, 36 k-points) to 2.1 min (72 atoms, 1 k-point, spin-polarised) on 4 vCPUs, summing to 5.3 min.", "Our DFT code, HSE06 single point (18 atoms, 24 k-points): 38 s on 16 vCPUs (AMD EPYC).", "Our DFT code, r²SCAN single point with band energies (18 atoms, 72 k-points, bands at 4 k-points): 16 s on 4 vCPUs (AMD EPYC).", "Our DFT code, r²SCAN DFPT Γ-point phonons, permittivity and Born charges with their ground state (18 atoms, 36 k-points, further k-points of its own for the field's response): 40 s on 16 vCPUs (AMD EPYC).", "pydefect, finite-size charge corrections, 11 runs: 2 s each on 4 vCPUs (Intel Xeon), summing to 22 s.", "Its runs, timed or not, include those on the perfect crystal, and any on an element, but not those behind its hull of competing phases."]}}